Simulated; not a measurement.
{"formula": "MnMoO4", "space_group": "C2/m", "property": "altermagnetism and spin splitting", "method": {"name": "r²SCAN+U (U = 1.7 eV on Mn and 2.7 eV on Mo)", "program": "dft", "known_error": "Its classing of a given order agreed with a second analysis for all 137 antiferromagnets in our tests, so it is as sure as the calculated order and structure."}, "notes": ["The remaining notes are on the crystal's structure and ground state.", "A real form can lie above another if it is made at high pressure or temperature. DFT can also misrank two forms, as r²SCAN puts rutile above anatase, and hcp Co above bcc.", "In our tests on oxides of divalent Mn or Ni, the gap in r²SCAN with a U was mostly too narrow, by up to 1.8 eV.", "r²SCAN+U can choose the wrong magnetic order, or give one to a crystal that really has none."], "values": {"is_altermagnet": false, "largest_spin_moment_within_a_sphere_μB": 4.16}, "structure": {"cell": {"a": 10.531, "b": 9.528, "c": 7.174, "beta": 106.48}, "sites": [["Mn", "4g", 0, 0.1835, 0], ["Mn", "4i", 0.2058, 0, 0.3628], ["Mo", "4h", 0, 0.2501, 0.5], ["Mo", "4i", 0.2696, 0, 0.9057], ["O", "4i", 0.1424, 0, 0.0367], ["O", "4i", 0.1995, 0, 0.652], ["O", "8j", 0.0419, 0.1531, 0.3094], ["O", "8j", 0.1361, 0.348, 0.03], ["O", "8j", 0.1378, 0.3539, 0.6073]], "relaxed_in": "r²SCAN+U (U = 1.7 eV on Mn and 2.7 eV on Mo)", "starting_structure": "a measured one from the Crystallography Open Database"}, "ground_state": {"method": "r²SCAN+U", "program": "dft", "energy_above_hull_meV_per_atom": 17, "magnetic_order": "antiferromagnetic"}, "notes_on_the_results": {"notes": ["In the calculated order, spins are parallel out to 5.14 Å, and opposed in all of the Mn2–Mn2 pairs at 5.24 Å and in all of the Mn1–Mn1 pairs at 5.42 Å. An element's sites are numbered as they come in the structure. The real crystal's pattern can be another.", "It isn't an altermagnet, since a translation takes one spin's atoms to the other's, which makes the two spins' bands the same at every k-point. None of the orders that were searched is one.", "The remaining notes are on the crystal's structure and ground state.", "The crystal lies 17 meV per atom above another structure of this formula, one from the Materials Project in space group P2/c."]}}